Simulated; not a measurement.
{"formula": "Yb8Si11", "space_group": "Imm2", "property": "plasma frequency and Fermi velocity", "method": {"name": "r²SCAN", "program": "The DFT code and BoltzTraP2 26.3.1", "known_error": "In our tests on 28 metals, its plasma frequencies missed the measured ones by 13% in the median and were mostly too high, most of all in the magnets Fe and FeSn, at 1.7 and 2.6 times the measured."}, "notes": ["BoltzTraP2 interpolated the bands from 1855 irreducible k-points. The sums over the Fermi surface are at 300 K, without spin–orbit coupling. The plasma frequency is Drude's, unscreened. All electrons are taken to have one mean free path λ, which isn't calculated. Correlations that make electrons heavier are left out.", "The remaining notes are on the crystal's structure and ground state.", "r²SCAN binds trivalent Yb too weakly, by about 0.6 eV for each Yb atom beyond its usual error, and divalent YbCl₂ by 0.4, in our tests against measurement. It also puts Yb's filled 4f levels too high, which narrows the gap of a compound of divalent Yb or closes it."], "caution": "The crystal's structure or ground state is in some doubt; see the notes after the results.", "values": {"plasma_frequency_eV": 1.77, "rms_fermi_velocity_1e5_m_per_s": 1.82, "resistivity_times_mean_free_path_1e-16_ohm_m2": 32.1, "lowest_plasma_frequency_eV": 1.05, "highest_plasma_frequency_eV": 2.14, "resistivity_times_mean_free_path_along_best_axis_1e-16_ohm_m2": 23.4, "resistivity_times_mean_free_path_along_worst_axis_1e-16_ohm_m2": 79.5}, "structure": {"cell": {"a": 4.221, "b": 7.697, "c": 23.888}, "sites": [["Yb", "2a", 0, 0, 0], ["Yb", "2a", 0, 0, 0.2723], ["Yb", "2b", 0, 0.5, 0.0038], ["Yb", "2b", 0, 0.5, 0.2759], ["Yb", "4d", 0, 0.2501, 0.871], ["Yb", "4d", 0, 0.2566, 0.1447], ["Si", "2a", 0, 0, 0.3987], ["Si", "2a", 0, 0, 0.5917], ["Si", "2a", 0, 0, 0.6897], ["Si", "2b", 0, 0.5, 0.4015], ["Si", "2b", 0, 0.5, 0.6795], ["Si", "4d", 0, 0.2474, 0.4593], ["Si", "4d", 0, 0.255, 0.7451], ["Si", "4d", 0, 0.2923, 0.5583]], "relaxed_in": "r²SCAN", "starting_structure": "a calculated one from the Materials Project"}, "ground_state": {"method": "r²SCAN", "program": "dft", "energy_above_hull_meV_per_atom": 5, "magnetic_order": "none"}, "notes_on_the_results": {"notes": ["The plasma frequency is 2.14 eV along b, 1.93 along a and 1.05 along c, with a root mean square of 1.77. On their own k-mesh, these sums have 0.74 states per eV and atom at the Fermi level.", "The resistivity times λ is 23.4 × 10⁻¹⁶ Ω m² along b, 26.2 along a and 79.5 along c, with a harmonic mean of 32.1.", "The remaining notes are on the crystal's structure and ground state.", "Spin–orbit coupling takes the ground state's density of states at the Fermi level from 0.78 to 2.35 per eV per atom. So large a change may come from a sharp peak, and is then unreliable."]}, "run_times": {"this_property": ["r²SCAN single point with band energies, 13 runs (19 atoms, 120 k-points): from 26 s (bands at 48 k-points) to 1.9 min (bands at 320 k-points) on 16 vCPUs (AMD EPYC), summing to 16 min.", "BoltzTraP2, band interpolation and Boltzmann transport, 5 runs (19 atoms, 59 bands): from 8 s (268 irreducible k-points) to 34 s (1,855 irreducible k-points) on 4 vCPUs (AMD EPYC), summing to 80 s.", "Together these used 4.4 vCPU-hours."]}}